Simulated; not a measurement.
{"film": "TiAl", "face": "γ-TiAl(110)", "precursor": "Ti(N(CH3)2)4", "co_reactants": ["Al(C2H5)3"], "about": "A calculated cycle of thermal atomic layer deposition (ALD), in growth on one face of the film itself, so it says nothing of nucleation on another material. Its values are calculated, and use a measurement only where they say so. The precursor and the process may never have been tried, and volatility wasn't calculated. * marks an adsorbed species, (g) a gas and (s) a solid. Formulas show which atoms are joined, and no multiple bonds.", "caveat": "In rev-vdW-DF2's tests of this slab with Cl, CO and an adatom, a finer k-mesh than the energies' moved an energy of adsorption by up to 0.02 eV (1.3%), a wider cell (where the site was the same) by 0.02 eV (1.4%), and more held layers by 0.09 eV (6.0%), where the percentages are of those energies' mean size. The film is taken to be this form of the crystal, though it may grow in another, or be amorphous. The clean slab has no moment in rev-vdW-DF2, but r²SCAN+rVV10 has a magnetic state that is 5 meV an atom lower, which isn't used.", "series": ["Thermal ALD on γ-TiAl(110) with Al(C2H5)3, in which the metal's precursor changes", "Thermal ALD on γ-TiAl(110) from Ti(N(CH3)2)4, in which the co-reactant changes", "Thermal ALD from Ti(N(CH3)2)4 and Al(C2H5)3, in which the film or its face changes"], "conditions": "Ti(N(CH3)2)4 at 10 Pa for 2 s, then Al(C2H5)3 at 100 Pa for 10 s, each followed by 5 s in vacuum. Single Al(C2H5)3 units are in equilibrium with larger molecules, which are taken to land as such units with no barrier.", "method": {"slab": "The slab was cut from the crystal at rev-vdW-DF2's lattice (a = 2.808, c = 4.064 Å), and is 8.4 Å thick, with its lowest 57% of atoms held and Al outermost. Its indices are those of the usual four-atom cell, whose a is √2 times that one. In rev-vdW-DF2 it had the lowest surface energy, by only 1 to 3%, of 8 endings of 5 low-index faces that aren't polar, each in its smallest cell, at chemical potentials midway between those of the film's equilibria with its two neighbouring solids.", "dft": "Plane-wave PAW DFT in our DFT code. Each adsorbed fragment and each step was calculated alone on a slab about 11 to 14 Å wide. Learned potentials proposed poses and paths, and rev-vdW-DF2 gave the structures and the adsorbates' harmonic vibrations. r²SCAN+rVV10, optB88-vdW and RPBE are single points on those. optB88-vdW is close kin to rev-vdW-DF2, so their agreement shows little. RPBE has no dispersion, and can leave a molecule unbound on those structures, which acts as a false barrier to its landing, so its kinetics means little for bulky precursors. r²SCAN+rVV10 would make this slab a magnet, so for states with a moment it ran without spin, and rev-vdW-DF2's change with spin was added. ", "network": "The steps were listed by rule: the loss of each ligand, the scissions of small fragments, chosen transfers of H and of ligands, and the ways to volatile products. A step outside that list may be faster. A metal complex or silane that any of our cycles doses is taken only in the pose in which it lands, even where a step makes it on the face. Some have a form that is lower by 0.2 to about 2 eV, so such a step can be far too slow. A larger ligand breaks down only by the one or two routes that a rough search with the learned potential PET-MAD found easiest, and takes H in one order. That choice matters: for one Ru precursor, adding other cycles' carbon fragments cut the growth 7 to 600 times, and the precursor's own deposition thousands of times. The co-reactant by itself runs on all this cycle's steps, which depend on the precursor's ligands, so its own deposit, and whether growth counts as self-limited, can differ greatly between cycles on one face.", "rates": "Harmonic transition-state theory, on the adsorbates' own modes less a saddle's lowest, with those under 50 cm⁻¹ raised to that, and ideal gases with their full entropy. There's no tunnelling, and equivalent paths count once. Diffusion and a molecule's landing in its adsorbed state are assumed to have no barrier. An atom joins or leaves a solid, with no barrier, as a bare adatom. On a flat face a lone one usually lies well above the solid, so the last ligand may leave more easily at a real step or island. A metal atom can also do so with one of the face's O, as at a kink, and in a further run with one halogen. Either can give etching, which may or may not be real. Where DFT's layers of a compound film's own elements, or of Al or Zn, gather into islands, atoms also pass straight between those and the solids, which can speed etching as well as growth, though a step's values are a lone adatom's. Other atoms first have to leave theirs.", "simulation": "Our own mean-field rate equations, with 15 sites a nm² and nothing fitted to measurements, ran from the clean face for up to 100 cycles. Residues can go on building up for thousands, so even a growth that isn't marked as still changing may later fall, or stop. By-products never return, one with a metal, Si or B but no C or H leaves no faster than its vapour pressure in that functional allows (where it isn't also a reactant, and the calculated solids and 100 Pa of O2 can make it up; RPBE's is often many powers of ten above the others', and can give false etching), and the face keeps its structure. In a cycle, residues stay on top and block the face, and a solid that their chemical potentials favour is only noted. The precursor was also run by itself, on the steps that all its cycles on this face share, and once more with its metal's carbides, nitrides, oxides and phosphides free to grow and one atomic layer of the film within reach. Any carbon of its own can also become graphite, with no barrier, in a third such run, and in no other. In those three its own O, and its N except on a nitride, are crowded as its other fragments are. No other solid has a surface of its own, so the model can miss the growth of an oxide that ends a real window. The cycles ended sooner only where they repeated exactly, or were very slow to integrate. Any others are marked as still changing if their deposit varied by over 5% plus 0.005 atoms a nm² in the last 30, unless they swing. A swing's mean can depend on the time steps. The metal and each calculated compound of the film's two elements can grow, with no barrier to nucleation or to mixing, though a bare metal atom reaches a compound only through its pure solid, and one atomic layer of the earlier film can react in each cycle, or in the whole of a reactant's run by itself. Many windows rest on that depth. Bare foreign adatoms that are under 1e-20 a site name no solid, unless the face also holds islands of them, or bare carbon chains.", "crowding": "A fragment's binding weakens as in DFT's layers of it, or of one with the same two or more atoms other than H, and steeply beyond the densest, which a small cell can make too sharp for a large ligand. Any other, and NH3, is raised by the layer's spreading pressure times its van der Waals footprint, and if it's volatile by at most its binding. Any attraction in DFT's layers is left out, unless single atoms gather into islands. A gas with a calculated vapour pressure counts as volatile above 1e-4 Pa, a sharp switch that can itself start or stop the growth. Only this cycle's own layers lend their curves, so another cycle on this face may crowd the same fragment differently. A molecule that may lie on top of the layer takes almost no room, so one that evaporates slowly can pile up past a layer. A metal complex's saddle is raised as its reactants are, and any other by the mean of its two sides. There are no hydrogen bonds between unlike species, so NH3 and H2O are hindered too much. In 5678 of our rev-vdW-DF2 calculations of a fragment or a saddle in a layer of another, made after this rule was chosen, the mean rise was 0.52 eV, and 0.80 eV by this rule, whose mean error was 0.50 eV (77% of the rises' mean size). 40% of those layers were of O, CO, Cl or F, and 75% on pure metals. A full layer can jam, since a step's products need their whole size in it, which can give a false lack of growth. Growth can be very sensitive to those sizes: making one residue 7% smaller cut one cycle's a hundredfold, and giving fragments that differ only in H their own sizes, in place of one, moved some onsets by over 200 K, in several functionals alike. The model also assumes that H crowds only H, that bare metal atoms crowd only each other, that a co-reactant's own O, N, halogen, Si, B, Al or Zn species crowd only each other (but for O beside a halide or oxide precursor), and that all the rest crowd each other. In DFT's layers those groups do crowd each other. The assumption stands in for a real layer's defects and for reactions on top of it, so the groups' amounts can add up to more than a real face holds. One further run has a single group. Where a layer was calculated in two cells, and its lone fragment binds more strongly in the wider one than in the narrower, that gain is left out, as is any smaller repulsion."}, "checks_against_measurements": ["This model missed our pass mark against published processes (70% of each outcome right, and temperatures within 50 K, better than guessing their median and 75% in order). So did an earlier version, whose cases guided its changes. It ran at its own doses, on flat faces, and is fitted to no case, but wasn't built blind to any. Growth counted, self-limited or not, at any temperature that the paper tried, unless one foreign solid stayed favoured. The figures are rev-vdW-DF2's. Its new cases are too few for a pass. Of 6 processes that grew the metal, it grew it in 3, but all of those are just old cases with one more dose. In 6 that grew an oxide or a nitride, it grew no metal, but nothing else either. For 7 precursors, its temperatures of decomposition were a mean 219 K from the published ones (42% of the absolute temperature; +162 K with its sign), or 120 K (23%; +40 K) if their carbon can become graphite, against 85 K for guessing their median. Many of the published ones are only upper bounds, and one is disputed. On the old cases, which are no test of the changes, it grew the metal in 19 of the 24 that did (RPBE in 4, and rev-vdW-DF2 in 2 if every adsorbate crowds every other), and wrongly in 3 of the 11 that didn't. It was off by 78 K (16%; +58 K) in 18 lowest reported temperatures of growth, against 47 K for guessing, and by 267 K (50%; +255 K) in 8 of decomposition, or 126 K (24%; +37 K) with graphite, against 86 K. Temperatures outside 50 to 650 °C count as those ends, and without graphite 9 of the 15 precursors didn't decompose below 650 °C. Most of the processes that grew the metal burn the ligands of Ru, Rh or Ir, and none confirms the model's growth from a chloride, or of a silicide or an aluminide.", "Against the tabulated enthalpies of 26 whole reactions of 12 precursors (halides, carbonyls and RuO₄), for each molecule of precursor, the mean absolute error was 1.57 eV (47% of the mean size) in rev-vdW-DF2, 1.59 (47%) in r²SCAN+rVV10, 1.94 (57%) in optB88-vdW and 1.76 (52%) in RPBE. Every one was too far uphill in every method, so the methods' spread doesn't show this error. VASP repeated three of them in all but RPBE, and was a further 0.05 to 0.36 eV uphill (2% to 13% of the error). In rev-vdW-DF2, 93 differences between them of over 0.3 eV (5.1 on average) were 15% off, and 95% had the right sign. So rev-vdW-DF2 missed our pass mark (0.5 eV and 15%). For 3 that burn two precursors' ligands, the mean absolute error was 5.53 eV (8.9% of the mean size) in rev-vdW-DF2, 4.46 (7.1%) in r²SCAN+rVV10, 5.67 (9.1%) in optB88-vdW and 4.88 (7.8%) in RPBE. So rev-vdW-DF2 missed our pass mark (the same).", "Against 15 barriers of small molecules on Ru, Rh, Ir and NiAl, derived from measurements (three are those of functionals that match molecular beams, one of them RPBE), the mean absolute error was 0.41 eV (46% of the mean size) in rev-vdW-DF2, 0.50 (55%) in r²SCAN+rVV10, 0.35 (39%) in optB88-vdW and 0.16 (18%) in RPBE. On average rev-vdW-DF2 put the 7 from the gas 0.56 eV (77%) too low, the 5 splittings on the surface 0.29 eV (31%) too low and the 3 recombinations 0.28 eV (22%) too high. In rev-vdW-DF2, 29 differences between them of over 0.2 eV (0.87 on average) were 58% off, and 86% had the right sign. So rev-vdW-DF2 missed our pass mark (0.2 eV and 25%, with differences under 50% off and 85% right in sign). RPBE met it. Trends between faces are barely tested. No measured case had a halogen, a precursor or a large ligand, or was on Mo or a silicide.", "Against 9 binding energies of H, O and small molecules on Ru, Rh and Ir, derived from measurements, the mean absolute error was 0.33 eV (29% of the mean size) in rev-vdW-DF2, 0.49 (43%) in r²SCAN+rVV10, 0.33 (29%) in optB88-vdW and 0.29 (25%) in RPBE. In rev-vdW-DF2, all of them were too strong. RPBE's error is mostly that of NH₃ and two alkanes, which it binds too weakly or not at all. In rev-vdW-DF2, 7 differences between them of over 0.2 eV (0.61 on average) were 25% off, and 100% had the right sign. So rev-vdW-DF2 missed our pass mark (0.2 eV and 25%, with differences under 50% off and 85% right in sign). Trends between faces are barely tested. No measured case had a halogen, a precursor or a large ligand, or was on Mo or a compound."], "this_network": {"fragments": 54, "steps": {"with a saddle": 87, "dropped, since a fragment of theirs falls apart by itself": 1}, "layers": 15}, "how_steps_are_given": "Each functional's list is the reaction energy and the barrier (electronic, in eV), and log10 of the rate constant per second at 200, 300 and 400 °C. All are for the bare face, and count from reactants that lie apart, so crowding changes them. A rate is the constant times each reactant's coverage, and a landing's is for one site at its dose's pressure. The bonds and the prefactor are rev-vdW-DF2's, and the prefactor goes with the electronic barrier at 300 °C. The lists of fastest steps rank only scissions, chosen transfers and desorption, and not additions or most other reverse steps, which may be faster.", "cycle": {"simulation": "rev-vdW-DF2's at 400 °C", "outcome": "no growth of TiAl, with solid C favoured", "route": "A closed route for one unit of film, which doesn't run at any useful rate. It's pieced together from the commonest steps in any of that simulation's cycles, with a preference for taking up a co-reactant and for ordinary by-products.", "net": {"reaction": "Ti(N(CH3)2)4(g) + Al(C2H5)3(g) → TiAl(s) + 4 CH3NCH2(g) + 3 C2H4(g) + 7/2 H2(g)", "electronic energy, and free energy at 200, 300 and 400 °C with each gas at 1 bar, in eV": {"rev-vdW-DF2": [8.45, 1.86, 0.71, -0.43], "r²SCAN+rVV10": [9.34, 2.75, 1.6, 0.45], "optB88-vdW": [8.65, 2.06, 0.91, -0.23], "RPBE": [7.06, 0.47, -0.68, -1.82]}, "agreement": "The functionals disagree on the sign at 300 °C, where they differ by up to 2.28 eV, or 234% of its mean size.", "by_other_methods": {"about": "Enthalpy at 298 K, partly from measurement. The gases and the solid's free atoms are in each method, in Gaussians, with rev-vdW-DF2's vibrations. The atoms condense by their elements' measured enthalpies of sublimation (CRC Handbook, 2000), and a compound forms from its elements in rev-vdW-DF2. It has no spin–orbit coupling, whose lowering of a heavy atom would put deposition further downhill. No rate or simulation uses it. Against the tabulated enthalpies of 12 reductions of gaseous halides and oxides by H₂, the mean absolute error was 0.46 eV (20% of the mean size) in ωB97M-V, 0.55 (23%) in ωB97M(2) and 0.35 (15%) in CCSD(T). So ωB97M-V missed our pass mark (0.5 eV and 15%). On the 26 reactions by which the slabs' methods were checked, the mean absolute error was 0.72 eV (21% of the mean size) in ωB97M-V, 0.85 (25%) in ωB97M(2) and 0.32 (9.4%) in CCSD(T). On the 3 that burn ligands, the mean absolute error was 1.68 eV (2.7% of the mean size) in ωB97M-V, 1.68 (2.7%) in ωB97M(2) and 0.32 (2.1%) in CCSD(T) (on the 1 that gave a value). No scored case had Rh or Ir.", "enthalpy_at_25_°C_eV": {"CCSD(T)": 7.42, "ωB97M-V": 7.06, "ωB97M(2)": 7.47}}}, "doses": [{"dose": "Ti(N(CH3)2)4", "sum": "Ti(N(CH3)2)4(g) + Al* → TiAl(s) + 4 CH3NCH2(g) + 2 H2(g)", "steps": [{"step": "Ti(N(CH3)2)4(g) → Ti(N(CH3)2)4*", "rev-vdW-DF2": [-1.58, 0.0, 3.7, 3.7, 3.7], "r²SCAN+rVV10": [-1.76, 0.0, 3.7, 3.7, 3.7], "optB88-vdW": [-1.74, 0.0, 3.7, 3.7, 3.7], "RPBE": [0.43, 0.43, -11.5, -10.4, -9.6]}, {"step": "Ti(N(CH3)2)4* → Ti(N(CH3)2)3* + N(CH3)2*", "rev-vdW-DF2": [-1.29, 0.07, 11.2, 11.3, 11.4], "r²SCAN+rVV10": [-1.34, 0.1, 10.9, 11.1, 11.2], "optB88-vdW": [-1.21, 0.1, 10.9, 11.0, 11.2], "RPBE": [-1.14, 0.29, 8.9, 9.4, 9.8], "bonds_at_the_saddle": "Ti–N 2.98 Å", "log10_prefactor": 11.9}, {"step": "Ti(N(CH3)2)3* → Ti(N(CH3)2)2* + N(CH3)2*", "rev-vdW-DF2": [0.0, 1.02, 2.4, 4.2, 5.5], "r²SCAN+rVV10": [0.09, 1.14, 1.1, 3.1, 4.6], "optB88-vdW": [0.04, 1.03, 2.3, 4.1, 5.4], "RPBE": [-0.04, 1.06, 2.0, 3.9, 5.2], "bonds_at_the_saddle": "Ti–N 3.17 Å", "log10_prefactor": 13.1}, {"step": "Ti(N(CH3)2)2* → Ti(CH3NCH2)(N(CH3)2)* + H*", "rev-vdW-DF2": [-0.28, 0.52, 8.4, 9.1, 9.7], "r²SCAN+rVV10": [-0.32, 0.56, 7.9, 8.8, 9.4], "optB88-vdW": [-0.26, 0.55, 8.1, 8.9, 9.5], "RPBE": [-0.14, 0.59, 7.6, 8.5, 9.2], "bonds_at_the_saddle": "C–H 1.59 Å", "log10_prefactor": 13.7}, {"step": "Ti(CH3NCH2)(N(CH3)2)* → Ti(N(CH3)2)* + CH3NCH2*", "rev-vdW-DF2": [1.08, 1.75, -5.6, -2.3, -0.1], "r²SCAN+rVV10": [1.22, 1.97, -7.9, -4.3, -1.7], "optB88-vdW": [1.15, 1.69, -4.9, -1.8, 0.4], "RPBE": [1.35, 1.77, -5.8, -2.5, -0.2], "bonds_at_the_saddle": "Ti–N 3.69 Å", "log10_prefactor": 13.1}, {"step": "Ti(N(CH3)2)* → Ti(CH3NCH2)* + H*", "rev-vdW-DF2": [-0.36, 0.54, 8.2, 9.0, 9.5], "r²SCAN+rVV10": [-0.4, 0.56, 7.9, 8.8, 9.4], "optB88-vdW": [-0.33, 0.58, 7.7, 8.6, 9.2], "RPBE": [-0.16, 0.64, 7.1, 8.1, 8.8], "bonds_at_the_saddle": "C–H 1.61 Å", "log10_prefactor": 13.7}, {"step": "Ti(CH3NCH2)* → Ti* + CH3NCH2*", "rev-vdW-DF2": [1.03, 1.69, -5.1, -2.0, 0.2], "r²SCAN+rVV10": [1.15, 1.94, -7.7, -4.1, -1.6], "optB88-vdW": [1.06, 1.69, -5.0, -1.9, 0.3], "RPBE": [1.29, 1.87, -7.0, -3.5, -1.1], "bonds_at_the_saddle": "Ti–N 2.95 Å", "log10_prefactor": 12.9}, {"step": "N(CH3)2* → CH3NCH2* + H*", "times": "2", "rev-vdW-DF2": [0.08, 1.21, 1.8, 3.8, 5.2], "r²SCAN+rVV10": [0.04, 1.27, 1.1, 3.2, 4.7], "optB88-vdW": [0.16, 1.28, 1.1, 3.2, 4.6], "RPBE": [0.51, 1.42, -0.4, 1.9, 3.6], "bonds_at_the_saddle": "C–H 1.54 Å", "log10_prefactor": 14.4}, {"step": "CH3NCH2* → CH3NCH2(g)", "times": "4", "rev-vdW-DF2": [1.55, 1.55, 2.1, 4.9, 6.9], "r²SCAN+rVV10": [1.66, 1.66, 1.0, 3.9, 6.0], "optB88-vdW": [1.52, 1.52, 2.4, 5.1, 7.0], "RPBE": [0.44, 0.44, 13.0, 13.1, 13.1], "log10_prefactor": 18.5}, {"step": "2 H* → H2*", "times": "2", "rev-vdW-DF2": [1.09, 1.64, -3.6, -0.4, 1.8], "r²SCAN+rVV10": [1.23, 1.78, -5.1, -1.7, 0.7], "optB88-vdW": [1.04, 1.61, -3.3, -0.1, 2.0], "RPBE": [0.81, 1.47, -1.8, 1.0, 3.1], "bonds_at_the_saddle": "H–H 0.78 Å", "log10_prefactor": 14.0}, {"step": "H2* → H2(g)", "times": "2", "rev-vdW-DF2": [0.05, 0.05, 11.7, 11.6, 11.5], "r²SCAN+rVV10": [0.04, 0.04, 11.8, 11.7, 11.6], "optB88-vdW": [0.06, 0.06, 11.6, 11.5, 11.5], "RPBE": [0.0, 0.0, 12.2, 12.0, 11.9], "log10_prefactor": 12.0}, {"step": "Ti* → Ti(s)", "reaction_energy_eV": {"rev-vdW-DF2": -0.58, "r²SCAN+rVV10": -0.61, "optB88-vdW": -0.57, "RPBE": -0.46}}, {"step": "3 Ti(s) + Al* → Ti3Al(s)", "times": "1/3", "reaction_energy_eV": {"rev-vdW-DF2": -1.37, "r²SCAN+rVV10": -1.55, "optB88-vdW": -1.34, "RPBE": -1.4}}, {"step": "1/2 Ti3Al(s) + Al* → 3/2 TiAl(s)", "times": "2/3", "reaction_energy_eV": {"rev-vdW-DF2": -0.91, "r²SCAN+rVV10": -1.05, "optB88-vdW": -0.88, "RPBE": -0.95}}]}, {"dose": "Al(C2H5)3", "sum": "Al(C2H5)3(g) → Al* + 3 C2H4(g) + 3/2 H2(g)", "steps": [{"step": "Al(C2H5)3(g) → Al(C2H5)3*", "rev-vdW-DF2": [-1.15, 0.0, 4.9, 4.8, 4.8], "r²SCAN+rVV10": [-1.34, 0.0, 4.9, 4.8, 4.8], "optB88-vdW": [-1.14, 0.0, 4.9, 4.8, 4.8], "RPBE": [0.12, 0.12, -3.0, -2.5, -2.2]}, {"step": "Al(C2H5)3* → Al(C2H5)* + 2 C2H5*, with no saddle by assumption", "note": "Many starts of Al(C2H5)3* fell apart as they relaxed on the learned potential PET-MAD, so the simulation lets it split and rejoin with no saddle, beside any path that has one. DFT didn't test that.", "reaction_energy_eV": {"rev-vdW-DF2": -0.31, "r²SCAN+rVV10": -0.2, "optB88-vdW": -0.34, "RPBE": -0.72}}, {"step": "Al(C2H5)* → Al* + C2H5*", "rev-vdW-DF2": [1.05, 1.17, 0.3, 2.4, 3.9], "r²SCAN+rVV10": [1.23, 1.34, -1.5, 0.9, 2.6], "optB88-vdW": [1.02, 1.17, 0.3, 2.4, 3.9], "RPBE": [1.11, 1.31, -1.2, 1.2, 2.9], "bonds_at_the_saddle": "Al–C 2.77 Å", "log10_prefactor": 12.7}, {"step": "C2H5* → C2H4* + H*", "times": "3", "rev-vdW-DF2": [0.22, 0.95, 3.5, 5.0, 6.1], "r²SCAN+rVV10": [0.14, 0.97, 3.3, 4.9, 6.0], "optB88-vdW": [0.35, 1.0, 2.9, 4.6, 5.7], "RPBE": [0.82, 1.17, 1.2, 3.1, 4.5], "bonds_at_the_saddle": "C–H 1.50 Å", "log10_prefactor": 13.4}, {"step": "C2H4* → C2H4(g)", "times": "3", "rev-vdW-DF2": [0.31, 0.31, 13.0, 13.1, 13.1], "r²SCAN+rVV10": [0.42, 0.42, 12.7, 13.1, 13.1], "optB88-vdW": [0.23, 0.23, 13.0, 13.1, 13.1], "RPBE": [-0.53, 0.0, 13.0, 13.1, 13.1], "log10_prefactor": 15.8}, {"step": "2 H* → H2*", "times": "3/2", "values": "as above"}, {"step": "H2* → H2(g)", "times": "3/2", "values": "as above"}]}]}, "competing_reactions": {"fastest_steps_of_each_reactant_and_ligand": {"Ti(N(CH3)2)4*": [{"step": "Ti(N(CH3)2)4* → Ti(N(CH3)2)3* + N(CH3)2*", "values": "as above"}, {"step": "Ti(N(CH3)2)4* → Ti(N(CH3)2)4(g)", "rev-vdW-DF2": [1.58, 1.58, 6.8, 9.5, 11.3], "r²SCAN+rVV10": [1.76, 1.76, 4.9, 7.9, 10.0], "optB88-vdW": [1.74, 1.74, 5.1, 8.1, 10.2], "RPBE": [-0.43, 0.0, 13.0, 13.1, 13.1], "log10_prefactor": 23.4}, {"step": "Ti(N(CH3)2)4* → Ti(CH3NCH2)(N(CH3)2)3* + H*", "note": "Its top is the highest of several saddles.", "rev-vdW-DF2": [-0.38, 1.19, 2.2, 4.1, 5.5], "r²SCAN+rVV10": [-0.46, 1.25, 1.5, 3.6, 5.0], "optB88-vdW": [-0.25, 1.28, 1.3, 3.3, 4.8], "RPBE": [0.42, 1.49, -1.0, 1.4, 3.2], "bonds_at_the_saddle": "C–H 1.57 Å", "log10_prefactor": 14.6}], "Al(C2H5)3*": [{"step": "Al(C2H5)3* → Al(C2H5)* + 2 C2H5*", "note": "No minimum was found for Al(C2H5)2*, whose pieces stand for it.", "rev-vdW-DF2": [-0.31, 0.02, 12.5, 12.6, 12.6], "r²SCAN+rVV10": [-0.2, 0.03, 12.5, 12.5, 12.6], "optB88-vdW": [-0.34, 0.03, 12.5, 12.5, 12.6], "RPBE": [-0.72, 0.01, 12.7, 12.7, 12.7], "bonds_at_the_saddle": "Al–C 2.30 Å", "log10_prefactor": 12.8}, {"step": "Al(C2H5)3* → Al(C2H5)3(g)", "rev-vdW-DF2": [1.15, 1.15, 7.3, 9.3, 10.7], "r²SCAN+rVV10": [1.34, 1.34, 5.3, 7.6, 9.2], "optB88-vdW": [1.14, 1.14, 7.4, 9.4, 10.7], "RPBE": [-0.12, 0.0, 13.0, 13.1, 13.1], "log10_prefactor": 19.4}], "N(CH3)2*": [{"step": "N(CH3)2* → CH3NCH2* + H*", "values": "as above"}, {"step": "N(CH3)2* → CH3N* + CH3*", "rev-vdW-DF2": [-0.42, 1.88, -5.5, -2.1, 0.2], "r²SCAN+rVV10": [-0.47, 1.97, -6.5, -3.0, -0.5], "optB88-vdW": [-0.47, 1.84, -5.1, -1.8, 0.5], "RPBE": [-0.35, 1.95, -6.3, -2.8, -0.4], "bonds_at_the_saddle": "C–N 2.12 Å", "log10_prefactor": 14.4}], "C2H5*": [{"step": "C2H5* → CH3CH* + H*", "rev-vdW-DF2": [-0.56, 0.71, 6.6, 7.6, 8.3], "r²SCAN+rVV10": [-0.65, 0.69, 6.7, 7.7, 8.4], "optB88-vdW": [-0.44, 0.87, 4.9, 6.2, 7.1], "RPBE": [-0.04, 1.2, 1.4, 3.3, 4.6], "bonds_at_the_saddle": "C–H 1.50 Å", "log10_prefactor": 13.8}, {"step": "C2H5* → C2H4* + H*", "values": "as above"}, {"step": "C2H5* → CH2* + CH3*", "rev-vdW-DF2": [-0.17, 1.17, 0.8, 2.8, 4.3], "r²SCAN+rVV10": [-0.24, 1.16, 1.0, 3.0, 4.4], "optB88-vdW": [-0.15, 1.25, 0.0, 2.2, 3.7], "RPBE": [0.09, 1.49, -2.6, 0.1, 1.9], "bonds_at_the_saddle": "C–C 2.05 Å", "log10_prefactor": 13.2}]}, "the_precursor_alone": {"about": "One dose and purge of the precursor on the clean face at 400 °C, in rev-vdW-DF2's simulation.", "gases_given_off_less_taken_up_per_nm2": {"H2(g)": 7.2, "Ti(N(CH3)2)4(g)": -0.61, "CH3NCH2(g)": 0.034, "HN(CH3)2(g)": 0.013}, "left_on_each_nm2": {"C*": 4.7, "N*": 2.4, "Ti*": 0.18}, "one_of_its_routes": "1/2 TiAl(s) + Ti(N(CH3)2)4(g) → 1/2 Ti3Al(s) + 12 H2(g) + 8 C* + 4 N*", "steps": [{"step": "Ti(N(CH3)2)4(g) → Ti(N(CH3)2)4*", "values": "as above"}, {"step": "Ti(N(CH3)2)4* → Ti(N(CH3)2)3* + N(CH3)2*", "values": "as above"}, {"step": "Ti(N(CH3)2)3* → Ti(N(CH3)2)2* + N(CH3)2*", "values": "as above"}, {"step": "Ti(N(CH3)2)2* → Ti(N(CH3)2)* + N(CH3)2*", "rev-vdW-DF2": [0.72, 1.15, 0.6, 2.7, 4.1], "r²SCAN+rVV10": [0.85, 1.25, -0.5, 1.8, 3.4], "optB88-vdW": [0.72, 1.17, 0.4, 2.5, 4.0], "RPBE": [0.71, 1.18, 0.3, 2.5, 4.0], "bonds_at_the_saddle": "Ti–N 2.94 Å", "log10_prefactor": 12.8}, {"step": "Ti(N(CH3)2)* → Ti* + N(CH3)2*", "rev-vdW-DF2": [0.59, 1.03, 2.0, 3.8, 5.1], "r²SCAN+rVV10": [0.71, 1.15, 0.7, 2.8, 4.3], "optB88-vdW": [0.56, 1.03, 2.0, 3.9, 5.2], "RPBE": [0.62, 1.02, 2.1, 3.9, 5.2], "bonds_at_the_saddle": "Ti–N 2.98 Å", "log10_prefactor": 12.9}, {"step": "N(CH3)2* → CH3NCH2* + H*", "times": "4", "values": "as above"}, {"step": "CH3NCH2* → CH3NCH* + H*", "times": "4", "rev-vdW-DF2": [-0.46, 0.38, 10.7, 11.2, 11.5], "r²SCAN+rVV10": [-0.45, 0.41, 10.3, 10.8, 11.2], "optB88-vdW": [-0.46, 0.39, 10.6, 11.1, 11.4], "RPBE": [-0.34, 0.42, 10.2, 10.7, 11.2], "bonds_at_the_saddle": "C–H 1.67 Å", "log10_prefactor": 14.5}, {"step": "CH3NCH* → CH3NC* + H*", "times": "4", "rev-vdW-DF2": [-0.4, 0.25, 11.7, 12.0, 12.2], "r²SCAN+rVV10": [-0.46, 0.25, 11.7, 12.0, 12.2], "optB88-vdW": [-0.41, 0.26, 11.5, 11.9, 12.1], "RPBE": [-0.39, 0.25, 11.7, 12.0, 12.2], "bonds_at_the_saddle": "C–H 1.59 Å", "log10_prefactor": 14.2}, {"step": "CH3NC* → CH3N* + C*", "times": "4", "rev-vdW-DF2": [-0.69, 0.81, 4.7, 6.2, 7.2], "r²SCAN+rVV10": [-0.83, 0.82, 4.6, 6.1, 7.1], "optB88-vdW": [-0.76, 0.74, 5.5, 6.8, 7.7], "RPBE": [-0.5, 0.9, 3.8, 5.4, 6.5], "bonds_at_the_saddle": "C–N 1.98 Å", "log10_prefactor": 13.3}, {"step": "CH3N* → CH2N* + H*", "times": "4", "rev-vdW-DF2": [-0.18, 0.97, 2.7, 4.3, 5.5], "r²SCAN+rVV10": [-0.17, 1.04, 2.0, 3.7, 4.9], "optB88-vdW": [-0.2, 0.97, 2.7, 4.3, 5.5], "RPBE": [-0.07, 1.03, 2.1, 3.8, 5.0], "bonds_at_the_saddle": "C–H 1.57 Å", "log10_prefactor": 12.8}, {"step": "CH2N* → HCN* + H*", "times": "4", "rev-vdW-DF2": [-0.19, 0.61, 7.8, 8.7, 9.3], "r²SCAN+rVV10": [-0.18, 0.65, 7.3, 8.3, 9.0], "optB88-vdW": [-0.16, 0.66, 7.2, 8.2, 9.0], "RPBE": [-0.01, 0.76, 6.1, 7.3, 8.2], "bonds_at_the_saddle": "C–H 1.53 Å", "log10_prefactor": 14.0}, {"step": "HCN* → CH* + N*", "times": "4", "rev-vdW-DF2": [-1.24, 0.6, 7.4, 8.4, 9.2], "r²SCAN+rVV10": [-1.45, 0.62, 7.1, 8.2, 9.0], "optB88-vdW": [-1.29, 0.57, 7.6, 8.6, 9.3], "RPBE": [-1.13, 0.61, 7.2, 8.3, 9.1], "bonds_at_the_saddle": "C–N 1.85 Å", "log10_prefactor": 13.7}, {"step": "CH* → C* + H*", "times": "4", "rev-vdW-DF2": [-0.02, 1.17, 1.8, 3.8, 5.1], "r²SCAN+rVV10": [-0.05, 1.23, 1.2, 3.2, 4.7], "optB88-vdW": [-0.04, 1.19, 1.6, 3.6, 5.0], "RPBE": [0.1, 1.26, 0.8, 3.0, 4.5], "bonds_at_the_saddle": "C–H 1.67 Å", "log10_prefactor": 14.0}, {"step": "2 H* → H2*", "times": "12", "values": "as above"}, {"step": "H2* → H2(g)", "times": "12", "values": "as above"}, {"step": "Ti* → Ti(s)", "values": "as above"}, {"step": "3/2 TiAl(s) → 1/2 Ti3Al(s) + Al*", "times": "1/3", "reaction_energy_eV": {"rev-vdW-DF2": 0.91, "r²SCAN+rVV10": 1.05, "optB88-vdW": 0.88, "RPBE": 0.95}}, {"step": "3 Ti(s) + Al* → Ti3Al(s)", "times": "1/3", "values": "as above"}]}, "by_thermodynamics": {"about": "Each reactant's most favourable overall reaction by itself or with the film, whatever its rate, among the calculated solids and this network's gases, by rev-vdW-DF2's free energy at 300 °C.", "Ti(N(CH3)2)4": {"reaction": "54 TiAl(s) + Ti(N(CH3)2)4(g) → 27 TiAl2(s) + 4 Ti2N(s) + 12 TiH2(s) + 8 TiC(s)", "electronic energy, and free energy at 200, 300 and 400 °C with each gas at 1 bar, in eV": {"rev-vdW-DF2": [-36.38, -34.68, -33.91, -33.19], "r²SCAN+rVV10": [-38.4, -36.69, -35.93, -35.21], "optB88-vdW": [-36.47, -34.77, -34.0, -33.28], "RPBE": [-26.66, -24.95, -24.19, -23.47]}, "agreement": "The functionals agree on the sign at 300 °C, where they differ by up to 11.74 eV, or 37% of its mean size."}, "Al(C2H5)3": {"reaction": "28 TiAl(s) + Al(C2H5)3(g) → 29/2 TiAl2(s) + 15/2 TiH2(s) + 6 TiC(s)", "electronic energy, and free energy at 200, 300 and 400 °C with each gas at 1 bar, in eV": {"rev-vdW-DF2": [-17.39, -15.99, -15.47, -14.96], "r²SCAN+rVV10": [-18.5, -17.09, -16.57, -16.07], "optB88-vdW": [-17.31, -15.91, -15.38, -14.88], "RPBE": [-11.81, -10.41, -9.89, -9.38]}, "agreement": "The functionals agree on the sign at 300 °C, where they differ by up to 6.68 eV, or 47% of its mean size."}}, "decomposition_in_the_gas": {"method": "Single points in Gaussian bases in our DFT code, on PBE0-D3(BJ) structures, for the single steps that a search with the learned potential OrbMol-v2 found likeliest. Saddles have transition-state theory's rates, and bonds that break without one a ceiling, from rejoining at every collision. The rates are for 10 Pa of the vapour in 100 Pa of N2, and are forward ones alone, so less is lost where the products rejoin. Surfaces, chains and routes of several steps aren't counted, and can be far faster. Against 5 measured rates of silanes' and aluminium alkyls' eliminations at high pressure, the rates were off by a mean factor of 18.1 in ωB97M-V, 19.8 in PBE0-D3(BJ) and 86.0 in r²SCAN-D4. As free-energy barriers, in ωB97M-V, 8 differences between them of over 0.2 eV (0.68 on average) were 29% off, and 100% had the right sign. So ωB97M-V missed our pass mark (tenfold, with differences under 50% off and 85% right in sign). No transition metal's rate was checked, nor the slowing at low pressure. These rates aren't in the simulation.", "Ti(N(CH3)2)4": {"fastest_at_400_°C": "Ti(N(CH3)2)4 → Ti(CH3NCH2)(N(CH3)2)2 + HN(CH3)2", "log10 of the calculated channels' forward rate per second at 200, 300 and 400 °C": {"ωB97M-V": [-4.0, -1.0, 1.2], "PBE0-D3(BJ)": [-3.4, 0.4, 2.3], "r²SCAN-D4": [-4.3, -0.2, 2.1], "ωB97M(2)": [-3.9, -0.7, 1.4], "CCSD(T)": [-4.5, -0.7, 1.4]}}, "Al(C2H5)3": {"fastest_at_400_°C": "Al(C2H5)3 → AlH(C2H5)2 + C2H4", "log10 of the calculated channels' forward rate per second at 200, 300 and 400 °C": {"ωB97M-V": [-1.5, 1.0, 2.8], "PBE0-D3(BJ)": [-0.8, 1.6, 3.3], "r²SCAN-D4": [0.5, 2.6, 4.2], "ωB97M(2)": [-2.0, 0.6, 2.4], "CCSD(T)": [-1.8, 0.8, 2.6]}}}}, "simulated_growth": {"about": "Simulated every 25 °C. Growth is the metal's atoms a nm² in the last cycle, and counts from 0.15. It's unlimited, as in chemical vapour deposition, if it's over 30 or if a dose of the precursor by itself still deposits over a quarter as much after 200 to 1,900 s of it, on the shared steps, which lack any traps or routes that this cycle's add. That deposit may then still be changing, by tenfold or more. What one reactant deposits otherwise is named at about that share, and etching is a net loss of the metal. Such rates assume an endless supply of gas. Self-limited growth needn't be saturated, since the cycle may clear the residues that stop a reactant by itself. A window is where growth is self-limited, the metal's share of the deposit is within 9 at.% of the film's, the precursor doesn't go on depositing with its residues, and no foreign solid is named. One is named only if it's favoured at the end of every dose (in unlimited growth, of the precursor's), among the elements and the incomplete set of compounds, nearly all binary, that were calculated. The face also has to hold over one atom a nm² of each of its foreign elements, even if only in whole ligands, so a solid may be favoured within a window too. Of several, the one that gains most for each of its atoms is named, though another may be more stable. All four functionals put every checked deposition from a halide, a carbonyl or RuO4 too far uphill, by about half of its enthalpy's mean size, so a lack of growth, or etching, may be false even where they agree.", "doubt": "The precursor's carbon has no sink in the model's main runs, so any that stays shuts the face, and limits the growth by assumption. A lack of deposition by the precursor alone, or a window's upper end, is therefore no sign that it's stable. In the other limit, if its carbon can also become graphite with no barrier, which may be too easy, the precursor alone still stops up to 650 °C in rev-vdW-DF2. Other residues, or fragments that don't reach bare C, can still shut the face, so that is no sign of stability either. Near or below the simulated amounts of C*, DFT's layers rebuild the face or react, so their saturation is unsure, and a real face may go on reacting.", "rev-vdW-DF2": {"outcomes": {"50 to 375 °C": "no growth of TiAl, with solid TiC favoured", "400 °C": "no growth of TiAl, with solid C favoured", "425 °C": "no growth of TiAl, with solid AlN favoured", "450 to 475 °C": "no growth of TiAl, with solid C favoured; the co-reactant by itself, from the clean face, goes on depositing its own metal", "500 to 650 °C": "the cycles deposit an excess of the co-reactant's metal, with solid C favoured; the co-reactant by itself, from the clean face, goes on depositing its own metal"}, "°C": [100, 150, 200, 250, 300, 350, 400], "Ti in a cycle": [0, 0, 0, 0, 0, 0, 0], "Al in a cycle": [0, 0, 0.011, 0.018, 0, 0.021, 0], "Ti from the precursor alone, with no sink for its carbon": [-0.0056, 0, 0, 0, 0.016, 0, 0], "Ti from the precursor alone, if its residues can form solids, and its carbon graphite, with no barrier": [0, 0, 0, 0, 0.028, 0.011, 0.013], "still_changing_in_the_last_cycle": "250 to 275 and 350 to 425 °C", "C left in broken ligands by its first dose": [3.6, 4.8, 5.0, 5.5, 5.7, 5.4, 4.8], "at_400_°C_where_the_cycles_give_no_growth": {"left_on_each_nm2": {"Al*": 12, "C*": 9.9, "Al(C2H5)*": 4.5, "N*": 2.3}}}, "r²SCAN+rVV10": {"outcomes": {"50 to 450 °C": "no growth of TiAl, with solid TiC favoured", "475 to 500 °C": "no growth of TiAl, with solid AlN favoured", "525 to 550 °C": "no growth of TiAl, with solid C favoured; the co-reactant by itself, from the clean face, goes on depositing its own metal", "575 to 650 °C": "the cycles deposit an excess of the co-reactant's metal, with solid C favoured; the co-reactant by itself, from the clean face, goes on depositing its own metal"}, "°C": [100, 150, 200, 250, 300, 350, 400], "Ti in a cycle": [0, 0, 0, 0, 0, 0, 0], "Al in a cycle": [0, 0, 0, 0, 0.027, 0.01, 0.017], "Ti from the precursor alone, with no sink for its carbon": [-0.011, 0, 0, 0, 0, 0.006, 0], "Ti from the precursor alone, if its residues can form solids, and its carbon graphite, with no barrier": [-0.013, 0, 0, 0, 0, 0.014, 0.019], "still_changing_in_the_last_cycle": "325 to 350 and 400 to 450 °C", "C left in broken ligands by its first dose": [4.6, 4.8, 5.0, 5.4, 5.8, 5.8], "at_400_°C_where_the_cycles_give_no_growth": {"left_on_each_nm2": {"C*": 10, "Al(C2H5)*": 3.7, "N*": 2.0, "Al*": 1.4}, "most_limiting_step": "The face is still slowly filling with C, of which the doses remove less than they bring."}}, "optB88-vdW": {"outcomes": {"50 to 350 °C": "no growth of TiAl, with solid TiC favoured", "375 to 400 °C": "no growth of TiAl, with solid AlN favoured", "425 to 475 °C": "no growth of TiAl, with solid AlN favoured; the co-reactant by itself, from the clean face, goes on depositing its own metal", "500 °C": "the cycles deposit an excess of the co-reactant's metal, with solid AlN favoured; the co-reactant by itself, from the clean face, goes on depositing its own metal", "525 to 650 °C": "the cycles deposit an excess of the co-reactant's metal, with solid C favoured; the co-reactant by itself, from the clean face, goes on depositing its own metal"}, "°C": [100, 150, 200, 250, 300, 350, 400], "Ti in a cycle": [0, 0, 0, 0, 0, 0, 0], "Al in a cycle": [0, 0.006, 0.0073, 0.01, 0.0052, 0.0098, 0], "Ti from the precursor alone, with no sink for its carbon": [0, 0, 0, 0, 0.02, 0, 0], "Ti from the precursor alone, if its residues can form solids, and its carbon graphite, with no barrier": [-0.0055, 0, 0, 0, 0.029, 0, 0.013], "atoms from Al(C2H5)3 alone, in one dose after a long exposure of the clean face": [0, 0.011, 0, 0.0054, 0, 0, 0.062], "still_changing_in_the_last_cycle": "150, 200 and 350 to 375 °C", "C left in broken ligands by its first dose": [2.9, 4.6, 4.7, 4.9, 5.4, 7.2, 7.4], "at_400_°C_where_the_cycles_give_no_growth": {"left_on_each_nm2": {"Al*": 16, "C*": 8.7, "Al(C2H5)*": 4.7, "N*": 3.7}}}, "RPBE": {"outcomes": {"50 to 350 °C": "no growth of TiAl, with solid TiC favoured", "375 °C": "no growth of TiAl, with solid TiC favoured; the co-reactant by itself, from the clean face, goes on depositing its own metal", "400 to 550 °C": "no growth of TiAl, with solid C favoured; the co-reactant by itself, from the clean face, goes on depositing its own metal", "575 to 650 °C": "the cycles deposit an excess of the co-reactant's metal, with solid C favoured; the co-reactant by itself, from the clean face, goes on depositing its own metal"}, "°C": [100, 150, 200, 250, 300, 350, 400], "Ti in a cycle": [0, 0, 0, 0, 0, 0, 0], "Al in a cycle": [0, 0, 0.0063, 0.041, 0.064, 0, 0.074], "Ti from the precursor alone, with no sink for its carbon": [0, 0, 0, 0, 0, 0, 0], "Ti from the precursor alone, if its residues can form solids, and its carbon graphite, with no barrier": [0, 0, 0, 0, 0, 0, 0], "atoms from Al(C2H5)3 alone, in one dose after a long exposure of the clean face": [0, 0.0053, 0.0098, 0.02, 0.044, 0.14, 0.22], "still_changing_in_the_last_cycle": "275 to 425 °C", "where_the_film_loses_almost_only_Al,_which_can't_last": "125 °C", "C left in broken ligands by its first dose": [0, 0, 0, 0, 0, 0, 0], "at_400_°C_where_the_cycles_give_no_growth": {"left_on_each_nm2": {"Al*": 18, "C*": 7.2, "Al(C2H5)*": 1.9, "C2*": 0.76}}}, "rev-vdW-DF2, if every adsorbate crowds every other": {"50 to 325 °C": "no growth of TiAl, with solid TiC favoured", "350 to 375 °C": "no growth of TiAl, with solid AlN favoured", "400 to 475 °C": "no growth of TiAl, with solid AlN favoured; the co-reactant by itself, from the clean face, goes on depositing its own metal", "500 °C": "no growth of TiAl, with solid C favoured; the co-reactant by itself, from the clean face, goes on depositing its own metal", "525 to 650 °C": "the cycles deposit an excess of the co-reactant's metal, with solid C favoured; the co-reactant by itself, from the clean face, goes on depositing its own metal"}}, "one_simulated_cycle": {"about": "Cycle 100 of rev-vdW-DF2's simulation at 400 °C, on each nm². Only the largest amounts are given.", "doses": [{"dose": "Ti(N(CH3)2)4", "gases_given_off_less_taken_up": {"C2H4(g)": 0.076, "H2(g)": 0.042}, "left_after_its_purge": {"Al*": 12, "C*": 9.9, "Al(C2H5)*": 4.4, "N*": 2.3}, "change_in_solids": {}}, {"dose": "Al(C2H5)3", "gases_given_off_less_taken_up": {"C2H4(g)": 0.17, "H2(g)": 0.092, "Al(C2H5)3(g)": -0.088}, "left_after_its_purge": {"Al*": 12, "C*": 9.9, "Al(C2H5)*": 4.5, "N*": 2.3}, "change_in_solids": {}}], "atoms_still_piling_up_in_each_cycle": {"Al": 0.087, "H": 0.044, "C": 0.018}}, "simulated_window_up_to_400_°C": {"rev-vdW-DF2": "none", "r²SCAN+rVV10": "none", "optB88-vdW": "none", "RPBE": "none", "agreement": "No functional has one.", "rev-vdW-DF2, if every adsorbate crowds every other": "none"}}